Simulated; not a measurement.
{"formula": "SrFeRuGe2", "space_group": "I-4m2", "property": "magnetocrystalline anisotropy and orbital moments", "method": {"name": "r²SCAN with spin–orbit coupling, in the projected form, by second variation, summed by tetrahedra", "program": "dft", "known_error": "On 20 ferromagnetic metals in our tests, given their measured structures and orders, it had the measured easy direction for 16 and the anisotropy constant within a factor of two for 10, but another order can reverse its sign. r²SCAN has no unique form for spins that can tilt. On 60 random magnets with small cells, in the DFT code but with smearing, older PAW data and coarser k-meshes, the spin–orbit part in its multicollinear form, which we trust less, differed from the projected form's by a median of 21%, and had the other sign for 6. In the projected form, second variation came within 10% of self-consistent runs for 56 of the 58 of those that had both."}, "notes": ["The anisotropy field is 2K/M, the magnetic hardness is √(K/μ₀M²), and the bound on the energy product is for a coercivity as large as that field.", "The anisotropy is for 0 K, and includes the dipolar energy. We haven't tested the orbital moments against measurements.", "The remaining notes are on the crystal's structure and ground state.", "r²SCAN puts the magnetic metals Cr, Fe and Co too low in energy beside many of their compounds, so one that has been made can seem unstable, most of all where that element is among its competing phases.", "A non-collinear magnetic order, of which none was calculated, may be lower.", "r²SCAN can give a metal moments that are too large, or that the real one lacks, and can choose the wrong order."], "caution": "The crystal's structure or ground state is in some doubt; see the notes after the results.", "values": {"anisotropy_constant_MJ_per_m3": 0.54, "anisotropy_energy_meV_per_magnetic_atom": 0.31, "easy_axis": "c", "direction_is_clear_of_the_k_point_error": true, "anisotropy_field_T": 4.5, "magnetic_hardness_parameter": 2.74, "bound_on_the_energy_product_kJ_per_m3": 18, "spin_magnetisation_T": 0.3, "orbital_moments_μB": {"spins along c": {"Fe": 0.061, "Ru": -0.015}, "spins along a": {"Fe": 0.074, "Ru": 0.009}}}, "structure": {"cell": {"a": 4.061, "c": 11.367}, "sites": [["Sr", "2a", 0, 0, 0], ["Fe", "2c", 0, 0.5, 0.25], ["Ru", "2d", 0, 0.5, 0.75], ["Ge", "4e", 0, 0, 0.3712]], "relaxed_in": "r²SCAN", "starting_structure": "a calculated one from the Alexandria database"}, "ground_state": {"method": "r²SCAN", "program": "dft", "energy_above_hull_meV_per_atom": 53, "magnetic_order": "ferromagnetic", "kind_of_order_is_decided_in_this_method": false}, "notes_on_the_results": {"notes": ["Spin–orbit coupling is added to the collinear state by second variation. In r²SCAN the spin moments within atomic spheres are Fe 2.61, Ru 0.05, Ge −0.05 μB.", "The easy axis is c. Spins at right angles to it, along a, cost 0.313 meV per magnetic atom more, so K = 0.54 MJ/m³, to within about 0.02 from the k-points and how they are summed.", "In meV per magnetic atom, the energy along a less that along c is made of +0.305 from spin–orbit coupling in second variation with smearing, +0.023 from removing the smearing and −0.015 from the dipolar fields between the atoms (without a sample's shape). Half the change in each element's spin–orbit energy is Sr +0.008, Fe +0.190, Ru +0.085, Ge +0.018. That splits what two elements cause together equally between them, and would add up to the first part if second order were exact.", "Orbital moments are means over a site's atoms, projected on orthogonalised (Löwdin) atomic orbitals, in second variation, and positive where parallel to the atom's spin.", "The dipolar part is summed over the spin density of the run without spin–orbit coupling. It leaves out each atom's field on itself, taking an atom to be all the points that lie nearest to it.", "In its projected form, r²SCAN sees the spin density only along the direction that is being tested, so a tilt of the spins away from that direction has no exchange field.", "The finest k-mesh has 4,096 points. The directions' energies are summed on it by tetrahedra, which have no smearing but converge more slowly with the k-mesh. The density, the spin and orbital moments and the elements' shares have a Gaussian smearing of 0.1 eV. The PAW data and the cutoff, of 561 eV, are the defaults of the DFT code.", "The remaining notes are on the crystal's structure and ground state.", "The magnetic order is undecided, since the lowest states are too close to rank with confidence."]}, "run_times": {"this_property": ["r²SCAN single point (5 atoms, 512 k-points, spin-polarised): 26 s on 4 vCPUs (Intel Xeon).", "NumPy and SciPy, dipolar sum over the spin density: 3 s on 4 vCPUs (Intel Xeon).", "r²SCAN single point with force-theorem magnetic anisotropy, continued from the converged state, 2 runs (5 atoms, 512 k-points, spin-polarised): 57 s and 2.9 min (4,096-point k-mesh for the non-self-consistent bands) on 4 vCPUs (Intel Xeon).", "Together these used 17 vCPU-minutes."]}}